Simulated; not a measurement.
{"formula": "SrZn2Ga5", "space_group": "Immm", "property": "plasma frequency and Fermi velocity", "method": {"name": "r²SCAN", "program": "The DFT code and BoltzTraP2 26.3.1", "known_error": "In our tests on 28 metals, its plasma frequencies missed the measured ones by 13% in the median and were mostly too high, most of all in the magnets Fe and FeSn, at 1.7 and 2.6 times the measured."}, "notes": ["BoltzTraP2 interpolated the bands from 560 irreducible k-points. The sums over the Fermi surface are at 300 K, without spin–orbit coupling. The plasma frequency is Drude's, unscreened. All electrons are taken to have one mean free path λ, which isn't calculated. Correlations that make electrons heavier are left out."], "values": {"plasma_frequency_eV": 4.97, "rms_fermi_velocity_1e5_m_per_s": 9.06, "resistivity_times_mean_free_path_1e-16_ohm_m2": 19.9, "lowest_plasma_frequency_eV": 3.56, "highest_plasma_frequency_eV": 6.68, "resistivity_times_mean_free_path_along_best_axis_1e-16_ohm_m2": 12.1, "resistivity_times_mean_free_path_along_worst_axis_1e-16_ohm_m2": 31.4}, "structure": {"cell": {"a": 4.367, "b": 7.024, "c": 10.113}, "sites": [["Sr", "2a", 0, 0, 0], ["Zn", "4j", 0.5, 0, 0.2518], ["Ga", "2d", 0.5, 0, 0.5], ["Ga", "8l", 0, 0.1853, 0.3643]], "relaxed_in": "r²SCAN", "starting_structure": "a calculated one from the Alexandria database"}, "ground_state": {"method": "r²SCAN", "program": "dft", "energy_above_hull_meV_per_atom": 88, "magnetic_order": "none"}, "notes_on_the_results": {"notes": ["The plasma frequency is 6.68 eV along a, 4.12 along c and 3.56 along b, with a root mean square of 4.97. On their own k-mesh, these sums have 0.22 states per eV and atom at the Fermi level.", "The resistivity times λ is 12.1 × 10⁻¹⁶ Ω m² along a, 27.7 along c and 31.4 along b, with a harmonic mean of 19.9."]}, "run_times": {"this_property": ["r²SCAN single point with band energies (8 atoms, 288 k-points, bands at 98 k-points): 18 s on 4 vCPUs (AMD EPYC).", "r²SCAN single point with band energies, 4 runs (8 atoms, 288 k-points): from 13 s (bands at 244 k-points) to 21 s (bands at 560 k-points) on 16 vCPUs (AMD EPYC), summing to 66 s.", "BoltzTraP2, band interpolation and Boltzmann transport, 3 runs (8 atoms, 5 bands): from 10 s (98 irreducible k-points) to 10 s (560 irreducible k-points) on 4 vCPUs (AMD EPYC), summing to 30 s.", "Together these used 21 vCPU-minutes."]}}